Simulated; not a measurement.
{"material": "amorphous Sn₆₂Ga₂₆W₁₂ oxide", "family": "amorphous oxide semiconductors", "design": {"base": "Sn", "second": "Ga", "second_percent": 26, "third": "W", "third_percent": 12, "fourth": null, "fourth_percent": 0}, "nominal_atomic_percent": {"Ga": 8.7, "O": 66.56, "Sn": 20.74, "W": 4.01}, "method": "One cell of this glass, which learned potentials quenched from the melt and DFT then relaxed. One cell's values scatter about the glass's. Springs kept the hot anions from pairing. So fast a quench leaves more disorder than a real glass has, and the composition may really crystallise or unmix. VASP then calculated the cells in r²SCAN+rVV10 at one k-point, without spin. A cell counts as relaxed if no force is over 0.15 eV/Å. A learned potential proposes how the ions follow a strain or a field, and directions in which it slides are pinned. That can leave one cell's modulus a fifth too high. The moduli are Voigt's averages, an upper bound. Neighbours are counted within 1.32 times the cation's usual distance to its three nearest anions, and their means are over the cations. The mean bond length averages each kind of bond's median. The formation energy is from the elements' crystals and molecules, whose runs had their own cutoff and k-meshes, with no correction. The electrons' responses are plain r²SCAN's. ε∞ is from our DFT code, by perturbation theory on a 3×3×3 mesh, with the cells as VASP had relaxed them. The ions' part of κ is VASP's, with Born charges from a finite field at one k-point. The spectrum is VASP's, of independent electrons on a 3×3×3 mesh, with the empty bands raised by HSE06's shift. Tauc's line is fitted where α is 30,000 to 200,000 per cm, and no gap is given where it ends well below the cells' lowest transitions. The index is at 633 nm, from our DFT code's ε∞, with that spectrum's dispersion.", "check_against_measurements": {"summary": "Against measurements on dense films and bulk glasses of oxides and oxynitrides, this method's mean error, and its root-mean-square error in a change, were: density 1% low and 5% (45 cases); Young's modulus 18% low and 21% (29 cases); index 1% high and 3% (34 cases); dielectric constant κ 3% low and 37% (76 cases); Tauc gap 13% low and 23% (31 cases, and 1 with no value). Over amorphous materials of all sorts, they were 1% high and 2% for 50 bond lengths, and 1% high and 13% for 53 coordination numbers. No formation energy or thermal conductivity was compared. Those cases had ε∞ from VASP's finite field at one k-point, so the index and κ with our DFT code's ε∞ haven't been compared with measurements.", "properties": {"density": {"bar": "met", "least_change_taken_as_resolved": "12%"}, "Young's modulus": {"bar": "missed, with an error in a change of 21% (23% among films), against a bar of 11% and 64% for predicting no change", "least_change_taken_as_resolved": "26%"}, "refractive index": {"bar": "missed, with an error in a change of 4.1% among films, against a bar of 3.5% and 19% for predicting no change", "least_change_taken_as_resolved": "7%"}, "dielectric constant κ": {"bar": "missed, with an error in a change of 37% (45% among films), against a bar of 15% and 90% for predicting no change", "least_change_taken_as_resolved": "57%"}, "mean bond length": {"bar": "missed, with an error in a change of 2.7% among films, against a bar of 2% and 22% for predicting no change", "least_change_taken_as_resolved": "4%"}, "mean coordination number": {"bar": "missed, with an error in a change of 13% (15% among films), against a bar of 10% and 69% for predicting no change", "least_change_taken_as_resolved": "17%"}}}, "atoms_in_the_cell": {"Ga": 8, "O": 66, "Sn": 21, "W": 4}, "density_g_per_cm3": 6.268, "youngs_modulus_gpa": 109.953, "mean_coordination": 5.455, "mean_bond_length_angstrom": 1.999, "formation_energy_ev_per_atom": -1.86, "static_dielectric_constant": 13.264, "refractive_index": 2.058, "tauc_gap_ev": 3.339, "bulk_modulus_gpa": 98.159, "shear_modulus_gpa": 41.861, "electronic_dielectric_constant": 4.061, "hse06_gap_between_levels_at_gamma_ev": 3.068, "failures": [], "structure_from_the_learned_potential": {"cubic_cell_side_angstrom": 10.896, "positions_angstrom": {"Ga": [[10.568, 6.441, 8.915], [9.636, 10.203, 9.677], [3.333, 8.765, 1.928], [3.993, 1.061, 9.302], [6.403, 8.518, 6.076], [0.272, 8.74, 6.95], [10.799, 1.98, 3.86], [7.578, 6.048, 3.461]], "O": [[1.361, 2.886, 7.017], [7.932, 8.935, 1.961], [1.721, 2.412, 4.017], [5.23, 0.874, 10.604], [9.101, 7.22, 8.065], [3.874, 2.103, 2.065], [0.585, 9.893, 10.354], [8.687, 4.879, 6.512], [7.004, 3.028, 9.829], [9.226, 6.518, 4.056], [6.598, 2.993, 6.949], [9.072, 2.578, 8.124], [6.687, 3.482, 1.86], [8.284, 0.449, 4.147], [4.975, 9.421, 1.328], [9.29, 2.741, 3.061], [10.864, 5.893, 10.666], [0.0, 7.069, 5.992], [2.986, 4.928, 7.0], [7.984, 5.824, 9.78], [7.22, 1.077, 1.928], [3.711, 8.27, 8.404], [3.361, 2.839, 9.501], [0.311, 4.359, 5.084], [5.875, 5.653, 7.974], [4.34, 6.855, 1.964], [7.403, 4.335, 4.186], [10.717, 0.282, 2.967], [10.055, 10.093, 7.801], [7.019, 6.696, 5.75], [2.148, 10.245, 2.375], [2.323, 4.651, 1.055], [8.597, 8.682, 10.112], [10.099, 1.809, 5.609], [2.447, 0.793, 0.049], [10.895, 5.028, 2.355], [9.677, 0.139, 0.586], [3.334, 8.392, 3.75], [6.167, 7.377, 3.616], [5.477, 1.193, 8.141], [6.11, 7.599, 10.52], [2.936, 10.626, 8.404], [4.868, 0.083, 3.449], [0.889, 3.41, 10.168], [1.974, 8.525, 6.183], [7.557, 0.709, 6.834], [6.641, 8.383, 7.965], [10.754, 9.774, 5.355], [0.73, 2.438, 1.496], [4.884, 4.99, 5.091], [6.239, 2.074, 4.352], [8.205, 8.928, 5.763], [0.812, 7.881, 8.576], [4.572, 7.673, 6.057], [2.571, 10.746, 5.177], [2.439, 5.577, 4.248], [9.143, 3.926, 0.496], [0.176, 4.933, 8.042], [3.901, 2.249, 5.508], [5.124, 4.866, 10.86], [7.355, 6.112, 1.623], [2.719, 7.974, 0.306], [8.088, 0.456, 9.433], [2.891, 5.805, 9.328], [0.716, 7.849, 3.138], [5.338, 10.171, 6.062]], "Sn": [[5.695, 1.333, 6.133], [9.136, 10.812, 5.933], [10.229, 3.557, 6.722], [6.579, 4.796, 6.23], [5.276, 0.558, 1.575], [3.305, 1.177, 3.861], [6.285, 7.904, 1.642], [2.393, 3.824, 5.405], [2.174, 8.995, 9.553], [8.95, 6.925, 6.044], [3.551, 9.566, 6.683], [1.47, 9.306, 4.221], [4.11, 6.423, 7.731], [0.76, 0.318, 1.079], [8.734, 10.64, 2.347], [1.97, 4.047, 8.575], [0.381, 6.134, 4.053], [4.249, 6.644, 4.165], [7.053, 4.625, 0.204], [2.635, 2.732, 0.567], [3.584, 5.994, 0.318]], "W": [[10.843, 4.331, 0.71], [7.482, 7.548, 9.311], [7.464, 1.864, 8.556], [7.489, 2.65, 3.216]]}}, "structure_relaxed_by_dft": {"cubic_cell_side_angstrom": 10.866, "positions_angstrom": {"Ga": [[10.511, 6.409, 8.911], [9.597, 10.189, 9.663], [3.333, 8.757, 1.937], [3.966, 1.047, 9.286], [6.376, 8.498, 6.008], [0.266, 8.713, 6.95], [10.783, 1.986, 3.832], [7.546, 6.056, 3.479]], "O": [[1.37, 2.857, 7.002], [7.923, 8.912, 1.976], [1.733, 2.409, 3.984], [5.242, 0.854, 10.56], [9.067, 7.218, 8.036], [3.887, 2.103, 2.059], [0.576, 9.856, 10.36], [8.674, 4.872, 6.504], [6.952, 3.019, 9.802], [9.217, 6.526, 4.034], [6.547, 2.983, 6.929], [9.016, 2.548, 8.086], [6.652, 3.467, 1.853], [8.251, 0.474, 4.13], [4.971, 9.402, 1.307], [9.284, 2.727, 3.01], [10.844, 5.869, 10.658], [0.027, 7.021, 5.991], [2.987, 4.914, 6.978], [7.968, 5.805, 9.748], [7.22, 1.076, 1.897], [3.711, 8.259, 8.4], [3.382, 2.845, 9.47], [0.314, 4.326, 5.068], [5.88, 5.668, 7.961], [4.322, 6.835, 1.984], [7.426, 4.314, 4.185], [10.699, 0.248, 2.968], [10.035, 10.089, 7.791], [7.008, 6.669, 5.695], [2.168, 10.267, 2.382], [2.309, 4.642, 1.079], [8.555, 8.656, 10.094], [10.069, 1.804, 5.584], [2.453, 0.791, 0.034], [0.007, 4.997, 2.371], [9.645, 0.196, 0.577], [3.322, 8.392, 3.763], [6.137, 7.412, 3.616], [5.439, 1.169, 8.099], [6.055, 7.561, 10.481], [2.891, 10.607, 8.369], [4.872, 0.059, 3.439], [0.909, 3.379, 10.152], [1.971, 8.495, 6.177], [7.523, 0.704, 6.797], [6.621, 8.372, 7.912], [10.707, 9.719, 5.334], [0.745, 2.416, 1.511], [4.894, 4.968, 5.05], [6.203, 2.071, 4.314], [8.184, 8.912, 5.726], [0.801, 7.851, 8.579], [4.547, 7.639, 6.04], [2.548, 10.734, 5.178], [2.44, 5.552, 4.235], [9.117, 3.903, 0.479], [0.171, 4.9, 8.037], [3.888, 2.24, 5.479], [5.086, 4.829, 10.864], [7.31, 6.094, 1.633], [2.714, 7.963, 0.317], [8.03, 0.43, 9.411], [2.878, 5.789, 9.313], [0.743, 7.823, 3.117], [5.311, 10.144, 6.024]], "Sn": [[5.677, 1.323, 6.091], [9.112, 10.789, 5.913], [10.2, 3.535, 6.713], [6.572, 4.782, 6.219], [5.289, 0.56, 1.568], [3.3, 1.153, 3.829], [6.276, 7.894, 1.63], [2.397, 3.798, 5.386], [2.163, 8.972, 9.537], [8.937, 6.921, 6.019], [3.534, 9.552, 6.673], [1.459, 9.291, 4.215], [4.099, 6.413, 7.722], [0.765, 0.333, 1.075], [8.721, 10.622, 2.34], [1.972, 4.027, 8.554], [0.389, 6.114, 4.047], [4.229, 6.628, 4.15], [7.031, 4.608, 0.2], [2.656, 2.735, 0.568], [3.562, 5.986, 0.336]], "W": [[10.821, 4.301, 0.722], [7.437, 7.531, 9.27], [7.401, 1.839, 8.534], [7.48, 2.648, 3.205]]}}, "run_times": ["melt and quench on the learned potential PET-MAD-S 1.6, 6 runs (96 to 104 atoms): 8,340 to 12,938 s each on 4 vCPUs (AMD EPYC).", "r²SCAN response to a field in our DFT code, 4 runs (96 to 104 atoms): 29 to 36 s each on one H100."]}